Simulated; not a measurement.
{"formula": "NaCaFe2Si4O12", "space_group": "P1", "property": "refractive index and optical absorption", "method": {"name": "r²SCAN+U by independent particles, moved to HSE06's gap, without excitons, local fields, phonons or spin–orbit coupling", "program": "dft", "known_error": "We have no test on magnets, and in our tests on 54 other crystals with direct gaps over 1.2 eV, it missed the refractive index measured below the gap by 3% on average."}, "notes": ["In a magnet one shift for all transitions is crude, and those within an ion's own shell, which colour many such crystals, are missing.", "The onsets share the error of HSE06's gap. In our tests on 44 magnetic insulators of 3d metals, HSE06 missed the measured gap, mostly an edge of absorption, by 0.7 eV on average, and was usually too wide.", "The remaining notes are on the crystal's structure and ground state.", "In our tests on oxides, the gap in r²SCAN with a U missed measured ones by 0.5 eV on average, and was about as often too wide as too narrow.", "r²SCAN+U can choose the wrong magnetic order, or give one to a crystal that really has none.", "With a U, an order of the d orbitals can distort a crystal far more than it really does."], "caution": "The crystal's structure or ground state is in some doubt; see the notes after the results.", "structure": {"cell": {"a": 5.29, "b": 6.563, "c": 6.64, "alpha": 84.57, "beta": 77.97, "gamma": 77.97}, "sites": [["Na", "1a", 0, 0, 0], ["Ca", "1a", 0.5083, 0.6037, 0.4039], ["Fe", "1a", 0.0055, 0.3942, 0.6105], ["Fe", "1a", 0.4985, 0.201, 0.8029], ["Si", "1a", 0.0196, 0.4977, 0.082], ["Si", "1a", 0.4925, 0.1039, 0.319], ["Si", "1a", 0.5122, 0.6819, 0.9019], ["Si", "1a", 0.9841, 0.9232, 0.5038], ["O", "1a", 0.0701, 0.6896, 0.5907], ["O", "1a", 0.1215, 0.3299, 0.906], ["O", "1a", 0.248, 0.6396, 0.0738], ["O", "1a", 0.2589, 0.9656, 0.3432], ["O", "1a", 0.413, 0.2689, 0.4981], ["O", "1a", 0.4399, 0.9153, 0.8074], ["O", "1a", 0.5651, 0.1924, 0.0861], ["O", "1a", 0.5905, 0.5021, 0.7374], ["O", "1a", 0.7474, 0.6625, 0.0357], ["O", "1a", 0.7561, 0.93, 0.3641], ["O", "1a", 0.8844, 0.1027, 0.6693], ["O", "1a", 0.9299, 0.4105, 0.3112]], "relaxed_in": "r²SCAN+U (U = 2.5 eV on Fe)", "starting_structure": "a calculated one from the Materials Project"}, "values": {"refractive_index_at_long_wavelengths": 1.79, "electronic_permittivity": 3.19, "refractive_index_at_589_nm": 1.78, "refractive_index_at_589_nm_by_polarisation": {"at 30° from a": 1.74, "at 29° from b": 1.79, "at 44° from c": 1.82}, "birefringence_at_long_wavelengths": 0.075, "birefringence_at_589_nm": 0.082, "abbe_number": null, "onset_of_direct_absorption_at_1_per_μm_eV": 1.42, "onset_above_band_gap_eV": 0.0, "onset_of_direct_absorption_at_10_per_μm_eV": 4.41, "direct_absorption_at_589_nm_per_μm": 0, "efficiency_of_an_ideal_solar_cell_0.5_μm_thick_by_direct_absorption_percent": 11.0}, "ground_state": {"method": "r²SCAN+U", "program": "dft", "energy_above_hull_meV_per_atom": 1, "magnetic_order": "antiferromagnetic", "kind_of_order_is_decided_in_this_method": false}, "notes_on_the_results": {"notes": ["Every transition is moved up by 0.56 eV, which makes the least direct gap 1.42 eV, as in HSE06. That is also its band gap, to within 0.02 eV.", "The transition across r²SCAN+U's least direct gap is weak: its Kane energy 2|p|²/m is 0.01 eV, as a mean over polarisations. No transition at that point up to 3.0 eV higher has a mean Kane energy of 1 eV.", "Some polarisation reaches 1 per μm at 1.42 eV, and each has done so by 2.88 eV. But they don't all reach it at once until 3.88 eV.", "Up to 8 eV, the mean ε₂, smoothed by 0.1 eV, has 5 peaks, of which the lowest in energy and the most prominent are 0.78 at 1.4 eV, 0.17 at 2.9 eV, 0.87 at 5.1 eV and 1.2 at 7.3 eV.", "The mean index rises by 0.0059 from 656 to 486 nm, for an Abbe number of 131.9, which doesn't count, since the crystal absorbs at or near those wavelengths.", "The mean indices, the absorption, its onsets and the efficiency are from n and k averaged over the three principal polarisations, whose permittivities are the eigenvalues of the complex tensor. The electronic permittivity is the mean of those eigenvalues in the static limit, and so needn't be the mean index squared.", "Sunlight (AM1.5G) offers 32.4 mA/cm² above the band gap of 1.41 eV, of which a film 500 nm thick on a mirror, with no reflection at its front, absorbs 11.0. With only the radiative loss of a perfect absorber with that gap, a film's efficiency would be 11.0%.", "The remaining notes are on the crystal's structure and ground state.", "The crystal's relaxation began in space group C2 with 20 atoms in the primitive cell, and didn't keep that symmetry.", "The pattern of the opposed spins is in doubt, since the order that was lowest in rougher runs seems to lack a change of structure by which the ground state gained."]}, "run_times": {"this_property": ["HSE06 single point with band energies (40 atoms, 18 k-points, bands at 7 k-points, spin-polarised): 3.0 min on 16 vCPUs (AMD EPYC).", "r²SCAN+U single point with independent-particle optics (40 atoms, 120 k-points, 272 bands, k·p interpolation between the k-points, spin-polarised): 6.4 min on 16 vCPUs (Intel Xeon).", "r²SCAN+U single point with independent-particle optics (40 atoms, 120 k-points, 1 k-point for the optics, 79 empty bands, spin-polarised): 4.0 min on 16 vCPUs (AMD EPYC).", "Together these used 3.6 vCPU-hours."]}}